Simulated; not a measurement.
{"formula": "Na2In2GeSe6", "space_group": "Cc", "property": "relaxed structure and ground state", "method": {"name": "r²SCAN0", "program": "dft", "in_general": "The crystal is relaxed with density functional theory in a plane-wave PAW code, using r²SCAN0, a hybrid of r²SCAN with a quarter of exact exchange, with spin. DFT starts from a learned potential's guess (PET-MAD or PET-OMat) where that lies near the starting structure, and from the starting structure too where the guess goes far. A few collinear magnetic orders are tried wherever a moment survives, and the relaxation keeps the starting symmetry unless such an order lowers it. All this is at 0 K, for perfectly ordered crystals, without zero-point energy, spin–orbit coupling, a Hubbard U or long-range dispersion forces. Here r²SCAN relaxes each crystal first and searches its magnetic orders. r²SCAN0 then relaxes it again on a coarser k-mesh, and its energy is corrected to the usual mesh by the change that r²SCAN shows between the two. In HSE06, where we tested it, that leaves an error of about 2 meV per atom in an insulator, and up to 20 in a metal. Where both functionals give a crystal no moments and a gap of over 0.15 eV, and r²SCAN shows that the coarser mesh displaces its structure, that is corrected in the same way.", "caveats": ["r²SCAN0 is meant for wide gaps. In our tests, those that it put under 5 eV were 0.8 eV too wide on average."]}, "structure": {"cell": {"a": 12.676, "b": 8.25, "c": 12.885, "beta": 108.44}, "sites": [["Na", "4a", 0, 0.0732, 0], ["Na", "4a", 0.2202, 0.2919, 0.675], ["In", "4a", 0.0407, 0.4205, 0.3151], ["In", "4a", 0.359, 0.0582, 0.0119], ["Ge", "4a", 0.295, 0.222, 0.2566], ["Se", "4a", 0.0219, 0.2789, 0.4854], ["Se", "4a", 0.2171, -0.0011, 0.8183], ["Se", "4a", 0.2199, 0.243, 0.0673], ["Se", "4a", 0.2523, 0.4568, 0.3396], ["Se", "4a", 0.4202, 0.198, 0.6306], ["Se", "4a", 0.4891, 0.2274, 0.3058]], "relaxed_in": "r²SCAN0", "starting_structure": "a measured one from the Crystallography Open Database", "before_relaxation": {"space_group": "Cc", "cell": {"a": 12.707, "b": 8.116, "c": 12.76, "beta": 108.7}, "sites": [["Na", "4a", 0, 0.0736, 0], ["Na", "4a", 0.2173, 0.317, 0.6601], ["In", "4a", 0.0325, 0.4233, 0.3082], ["In", "4a", 0.3487, 0.0663, 0.0032], ["Ge", "4a", 0.2877, 0.2244, 0.2525], ["Se", "4a", 0.0147, 0.2762, 0.4789], ["Se", "4a", 0.208, 0.006, 0.8069], ["Se", "4a", 0.2128, 0.2582, 0.0606], ["Se", "4a", 0.2452, 0.4588, 0.341], ["Se", "4a", 0.4122, 0.1953, 0.6214], ["Se", "4a", 0.4817, 0.2344, 0.2987]]}}, "values": {"volume_Å3_per_atom": 29.05, "density_g_per_cm3": 4.27, "formation_energy_eV_per_atom": -0.918, "band_gap_eV": 3.44, "least_direct_gap_eV": 3.44, "magnetic_order": "none"}, "measured": ["Measured at an unlisted temperature: a = 12.707 Å, b = 8.116 Å, c = 12.760 Å and β = 108.70° (Zhou et al., Dalton Transactions, 2016; COD 7038848). The relaxed volume is 2.5% larger. In the measured cell, the relaxed fractional coordinates put every atom within 0.25 Å of its measured place."], "notes_on_the_results": {"notes": ["Relaxed Na₂In₂GeSe₆: space group Cc, 22 atoms in the primitive cell, 29.05 Å³ per atom, 4.27 g/cm³", "Neighbours: Na1 has 5 Se at 2.92 to 3.18 Å [distorted NaSe₅ trigonal bipyramid]. Na2 has 4 Se (1 at 2.88, 2 at 2.90 and 1 at 3.05 Å) [NaSe₄, with angles of 95 to 122°]. In1 and In2 have 4 Se at 2.56 to 2.62 Å [InSe₄ tetrahedron, angles 93 to 116°]. Ge has 4 Se (2 at 2.33, 1 at 2.34 and 1 at 2.36 Å) [GeSe₄ tetrahedron, angles 104 to 116°]. Se1 and Se5 have 2 In at 2.56 to 2.58 Å (100 to 102° apart) and 2 Na at 2.88 to 2.93 Å. Se2, Se3 and Se6 have 1 Ge at 2.33 to 2.34 Å, 1 In at 2.60 to 2.62 Å (Ge–Se–In 99 to 104°) and 1 Na at 2.96 to 3.05 Å. Se4 has 1 Ge at 2.36 Å, 1 In at 2.62 Å and 2 Na at 2.90 and 3.18 Å. The shortest In–Ge distance is 3.75 Å, Na–Ge 3.78 Å and In–In 3.93 Å.", "DFT ends in this structure both from the starting structure and from a learned potential's guess. Those two relaxations were in r²SCAN, from whose result r²SCAN0 went on.", "Formation energy: −0.918 eV per atom, from bcc Na (space group Im-3m), tetragonal In (space group I4/mmm), Ge (space group Fd-3m) and trigonal Se (space group P3_121).", "Magnetism: no moments.", "r²SCAN had relaxed the crystal to 29.36 Å³ per atom.", "Band gap (r²SCAN0): 3.44 eV, direct, at Γ. On this structure r²SCAN's gap is 1.99 eV, and direct. r²SCAN0 is meant for wide gaps. In our tests, those that it put under 5 eV were 0.8 eV too wide on average."]}, "run_times": {"this_calculation": ["The learned potential PET-MAD, first guess at the structure, which DFT may not use (22 atoms): 12 s on 4 vCPUs (AMD EPYC).", "r²SCAN single point, 4 runs (22 atoms): from 30 s (18 k-points, spin-polarised) to 50 s (64 k-points) on 16 vCPUs (Intel Xeon), summing to 2.5 min.", "r²SCAN single point (22 atoms, 15 k-points): 16 s on 4 vCPUs (AMD EPYC).", "r²SCAN relaxation, 2 runs (22 atoms): 28 s (15 k-points, 6 steps) and 29 s (18 k-points, 5 steps) on 16 vCPUs (Intel Xeon).", "r²SCAN0 relaxation (22 atoms, 15 k-points, 7 steps): 3.6 min on 32 vCPUs (Intel Xeon).", "r²SCAN single point with band energies, 2 runs (22 atoms, 18 k-points): 11 s (bands at 9 k-points) and 23 s (bands at 50 k-points) on 16 vCPUs (AMD EPYC).", "r²SCAN single point with band energies (22 atoms, 18 k-points, bands at 6 k-points): 23 s on 4 vCPUs (AMD EPYC).", "r²SCAN0 single point with band energies (22 atoms, 18 k-points, bands at 2 k-points): 1.9 min on 32 vCPUs (AMD EPYC).", "Together these used 4.1 vCPU-hours."]}}